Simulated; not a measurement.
{"formula": "Al4Sb3As", "space_group": "P-43m", "property": "point defect", "of": {"defect": "As on Al's site"}, "method": {"name": "DD-RSH-CAM supercell at one k-point, with the atoms relaxed from where r²SCAN+rVV10 left them after a search in PBEsol, and corrected for its size, with r²SCAN+rVV10's changes of energy in a larger supercell of 96 atoms", "program": "Our DFT code for the hybrid's energies, with VASP 6.6.1 for the search and the defect's orbitals, our DFT code for the band gap and the permittivities, and pydefect 0.10.1 for the correction", "known_error": "This sort of defect wasn't checked systematically, but donors' levels deeper than 0.1 eV were 0.4 eV from measured ones on average, and anion vacancies' 0.2 eV; those tests had no larger supercell and no relaxation in the hybrid. Those checks against measurement, and any on this hybrid's levels in the notes, took its energies from VASP, and weren't repeated with our DFT code's, which are used here."}, "notes": ["Charges from +2 to −4 were calculated, in a supercell of 48 atoms whose images lie 10.5 Å apart. There, at one mean-value k-point, away from Γ, VASP relaxed 26 defect structures with PBEsol, and then, with r²SCAN+rVV10, the best at each charge that the defect held. A relaxation stops, often at its first step in the second functional, once it is predicted to gain under 4 meV more in the first or 8 meV in the second, and that gain is counted. One that runs out of steps may have up to 50 meV left. The size correction (after Kumagai and Oba) uses a static permittivity of 11.3.", "Only the nearest neighbours are listed, so longer bonds may be left out.", "The remaining notes are on the crystal's structure and ground state.", "Without spin–orbit coupling, a narrow gap in r²SCAN+rVV10 of a compound of Sb, Te, Hg or Tl can be too wide as well as too narrow.", "With spin–orbit coupling a gap in r²SCAN+rVV10 is usually too narrow, so it needn't be nearer the real one than the gap without."], "structure": {"cell": {"a": 6.035}, "sites": [["Al", "4e", 0.2402, 0.2402, 0.2402], ["Sb", "3c", 0, 0.5, 0.5], ["As", "1a", 0, 0, 0]], "relaxed_in": "r²SCAN+rVV10", "starting_structure": "an ordered model of a disordered alloy, made by putting other elements into a structure from the Materials Project or the Crystallography Open Database and relaxing it with the learned potential PET-OMat"}, "values": {"host_band_gap_eV": 1.48, "stable_charges": [2, 1, 0], "transition_levels": [{"charges": "+2/+1", "above_valence_band_eV": 0.31, "below_conduction_band_eV": 1.17}, {"charges": "+1/0", "above_valence_band_eV": 0.71, "below_conduction_band_eV": 0.77}], "capture_of_a_carrier": {"charge_before": 1, "captures": "electron", "zero_phonon_line_eV": 0.77, "relaxation_energy_eV": 0.12, "mean_phonon_energy_meV": 27, "huang_rhys_factor": null, "classical_barrier_to_nonradiative_capture_eV": null, "emission_peak_if_radiative_eV": 0.64, "emission_width_at_300_K_eV": 0.2}}, "ground_state": {"method": "r²SCAN+rVV10", "program": "our DFT code", "energy_above_hull_meV_per_atom": 25, "magnetic_order": "none"}, "notes_on_the_results": {"notes": ["VASP then relaxed the perfect cell and seven of the defect's structures in DD-RSH-CAM, on the same lattice but without dispersion forces. The perfect cell's atoms hardly moved. The valence-band top is the perfect cell's highest level, moved by r²SCAN's step from its k-point to the true top, and the gap of 1.5 eV is DD-RSH-CAM's by our DFT code. These values leave out spin–orbit coupling, which narrows the ground state's gap by 0.18 eV. DD-RSH-CAM's share of exact exchange falls from 100% at short range to 10% at long range, which is the inverse of the crystal's electronic permittivity, and is half way between at 0.4 Å. Our DFT code then relaxed each of VASP's DD-RSH-CAM supercells further, with its own PAW files, starting from VASP's spins, and sought no other spin. The hybrid's structures, energies and forces, the potentials for its size corrections and the perfect cell's moves, gain and levels are all our DFT code's. VASP's runs give only the shapes and heights of the defect's orbitals, which decide whether a state counts, and the atoms' shares of the spin.", "With r²SCAN+rVV10, VASP also relaxed the states that are stable or nearly so in a larger supercell, of 96 atoms whose images lie 14.8 Å apart, and corrected them likewise. That changed their energies by +0.02 eV at +2, +0.01 eV at +1 and +0.04 eV at 0. DD-RSH-CAM wasn't run in that cell, and its energies at those charges are given the same changes.", "As the Fermi level rises through the gap, the defect's charge goes from +2 to +1, then 0. (+2/+1) lies 0.31 eV above the valence-band top and 1.17 eV below the conduction-band bottom. (+1/0) lies 0.71 eV above the valence-band top and 0.77 eV below the conduction-band bottom. No negative state was found to be stable in the gap (though the crossing (0/−1) lies only 0.27 eV inside the conduction band).", "Counting from the valence-band top, the study from r²SCAN+rVV10's energies, in HSE06's gap of 1.4 eV, has (+2/+1) at 0.16 eV; (+1/0) at 0.61 eV. That puts (+2/+1) 1.26 eV and (+1/0) 0.80 eV below HSE06's conduction-band bottom.", "At a charge of +2, it has 1 As at 2.53 Å and 3 Sb at 2.68 Å, where Al had 1 As at 2.51 Å and 3 Sb at 2.65 Å. At a charge of +1, with one unpaired electron and 31% of the atoms' spin on one As, it has 3 Sb at 2.69 Å and 1 As at 2.70 Å, where Al had 1 As at 2.51 Å and 3 Sb at 2.65 Å. At a charge of 0, it has 3 Sb at 2.71 Å and 1 As at 2.81 Å, where Al had 1 As at 2.51 Å and 3 Sb at 2.65 Å.", "At a charge of −2 it can rearrange, but the best such structure that was found misses being stable by 0.51 eV where it comes nearest: it has 1 As at 2.71 Å, 3 Sb at 2.72 to 3.34 Å and 1 Al at 2.84 Å, where Al had 1 As at 2.51 Å and 3 Sb at 2.65 Å, and lies 1.0 Å off the site.", "At a charge of +1 the defect can capture an electron from the conduction-band bottom, which frees 0.77 eV. The atoms then move, and give 0.12 eV to phonons, so the emission peaks at 0.64 eV. Of that relaxation, 0.02 eV is the correction for the cell's size, mostly for the ions' polarisation beyond it. The motion and its forces are only those within the cell. By the forces that set off that motion, the phonons' mean energy is 27 meV. That makes the band 0.14 eV wide at half its height in the cold, and 0.20 eV at 300 K. The classical barrier to capture and the Huang–Rhys factor are too sensitive to the small forces that were left on the initial structure to be given. Any error in DD-RSH-CAM's gap passes into these energies. Stiff modes rule the phonons' mean energy, so a Huang–Rhys factor made from it would be a lower bound. This hybrid's light wasn't checked against measurement."]}, "run_times": {"this_property": ["Our DFT code, r²SCAN DFPT permittivity and Born charges with their ground state (8 atoms, 5×5×5 k-mesh, 5×5×5 k-mesh for the density and further k-points of its own for the field's response): 13 s on 16 vCPUs (AMD EPYC).", "Our DFT code, RPA@r²SCAN dielectric matrix at one q-point with its ground state (8 atoms, 4 k-points, 917 empty bands, 150 eV screening cutoff): 12 s on 16 vCPUs (AMD EPYC).", "Our DFT code, DD-RSH-CAM single point (8 atoms, 5×5×5 k-mesh): 19 s on 16 vCPUs (AMD EPYC).", "Our DFT code, DD-RSH-CAM's screened stand-in single point with band energies (8 atoms, 5×5×5 k-mesh, bands at 1 k-point): 40 s on 16 vCPUs (AMD EPYC).", "Our DFT code, r²SCAN single point, 2 runs (8 atoms): 6 s (54 k-points) and 7 s (256 k-points) on 4 vCPUs (AMD EPYC).", "Our DFT code, r²SCAN single point with band energies, 3 runs (8 atoms): from 5 s (54 k-points, bands at 4 k-points) to 6 s (5×5×5 k-mesh, bands at 4 k-points) on 4 vCPUs (AMD EPYC), summing to 17 s.", "Our DFT code, HSE06 single point with band energies (8 atoms, 5×5×5 k-mesh, bands at 1 k-point): 32 s on 16 vCPUs (AMD EPYC).", "Our DFT code, r²SCAN DFPT Γ-point phonons, permittivity and Born charges with their ground state (8 atoms, 5×5×5 k-mesh, 5×5×5 k-mesh for the density and further k-points of its own for the field's response): 25 s on 16 vCPUs (AMD EPYC).", "pydefect, finite-size charge corrections, 41 runs: 2 to 3 s each on 4 vCPUs, summing to 89 s.", "Our DFT code, DD-RSH-CAM single point of a supercell, 2 runs (48 atoms, 1 k-point): 49 s to 3.3 min each on 4 vCPUs (Intel Xeon).", "Our DFT code, DD-RSH-CAM further relaxation of a supercell's atoms, 8 runs (48 atoms, 1 k-point): from 2.0 min (3 steps) to 15 min (spin-polarised, 3 steps) on 4 vCPUs (Intel Xeon), summing to 61 min.", "Its runs, timed or not, include those on the perfect crystal, and the semilocal search for the defect's structures."]}}